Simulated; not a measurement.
{"formula": "Ag2Br2F", "space_group": "Pnma", "property": "relaxed structure and formation energy", "method": {"name": "r²SCAN", "program": "dft", "known_error": "On oxides and halides in our tests, it missed measured formation enthalpies by 0.07 eV per atom and volumes by 1% on average. Its competing phases and elements may have used any of our builds. Put on one zero, their energies agreed within 0.13 meV per atom in nine of ten, but about one magnetic run in fifty ended in another state."}, "notes": ["A learned potential took the relaxation's first steps, and DFT finished it. No distortion of lower symmetry was looked for, except any that an order of spins or orbitals brings, so the crystal may be unstable against one.", "The hull is built from a list of measured and predicted phases of these elements, in the same method. Most of those were relaxed by a learned potential and then loosely by DFT, which in a few left the potential's cell as it was.", "In our tests the cohesive energies of 22 transition metals missed by 0.4 eV per atom on average, and a compound carries its elements' errors in proportion.", "The states at the Fermi level are averaged over about 0.1 eV.", "A label such as Ag1 counts that element's sites, in the structure's order.", "The formation energy is relative to fcc Ag, solid Br₂ and F₂ molecules.", "Our list of phases has no other structure of this formula, so none was compared."], "caution": "Some of these results are doubtful; see the notes after them.", "structure": {"cell": {"a": 7.202, "b": 5.991, "c": 10.367}, "sites": [["Ag", "4c", 0.0434, 0.25, 0.2296], ["Ag", "4c", 0.1434, 0.25, 0.5755], ["Br", "4c", 0.321, 0.25, 0.0574], ["Br", "4c", 0.459, 0.25, 0.7073], ["F", "4c", 0.2771, 0.25, 0.3884]], "relaxed_in": "r²SCAN", "before_relaxation": {"source": "a calculated one from the Alexandria database", "space_group": "Pnma", "cell": {"a": 7.252, "b": 6.305, "c": 10.451}, "sites": [["Ag", "4c", 0.0484, 0.25, 0.2313], ["Ag", "4c", 0.1442, 0.25, 0.5774], ["Br", "4c", 0.3254, 0.25, 0.0615], ["Br", "4c", 0.4604, 0.25, 0.7065], ["F", "4c", 0.2832, 0.25, 0.39]]}}, "values": {"formation_energy_eV_per_atom": -0.669, "energy_above_hull_meV_per_atom": 22, "cohesive_energy_eV_per_atom": 2.52, "band_gap_eV": 0.0, "states_at_fermi_level_per_eV_per_atom": 0.67, "unenhanced_sommerfeld_coefficient_mJ_per_K2_per_mol_of_atoms": 1.58, "density_g_per_cm3": 5.86, "volume_Å3_per_atom": 22.37, "magnetic_order": "none", "dimensions_of_bonding": 3, "is_polar": false, "nearest_neighbours_Å": {"Ag–F": 2.17, "Ag–Br": 2.61}, "neighbours": {"Ag1": "2 F at 2.27 and 2.35 Å (168° apart) and 4 Br (1 at 2.68, 1 at 2.73 and 2 at 3.00 Å) [AgF₂Br₄ octahedron, uneven bonds, angles 82 to 106°]", "Ag2": "1 F at 2.17 Å and 5 Br at 2.61 to 3.01 Å [AgFBr₅ octahedron, uneven bonds, angles 85 to 96°]", "Br1": "5 Ag at 2.68 to 3.01 Å", "Br2": "4 Ag (1 at 2.61, 1 at 2.65 and 2 at 3.00 Å, the nearest two 152° apart)", "F": "3 Ag (1 at 2.17, 1 at 2.27 and 1 at 2.35 Å)"}, "shortest_distances_of_other_pairs_Å": {"Ag–Ag": 3.63}, "lowest_mixture_of_other_formulas": [{"formula": "Ag3Br4", "space_group": "C2/m", "share_of_atoms": 0.7, "formation_energy_eV_per_atom": -0.418, "structure_is_by_analogy": true}, {"formula": "AgF2", "space_group": "Pbca", "share_of_atoms": 0.3, "formation_energy_eV_per_atom": -1.328, "structure_is_from": "the Materials Project"}], "energy_above_that_mixture_meV_per_atom": 22}, "notes_on_the_results": {"notes": ["Through its 4 Br and 2 F, Ag1 shares edges with 7 Ag, and corners with 4 Ag (Ag–F/Br–Ag 149 to 171°). Through its 5 Br and 1 F, Ag2 shares edges with 7 Ag, and corners with 6 Ag (Ag–F/Br–Ag 149 to 169°).", "The relaxed crystal is itself among the listed phases, one from Alexandria.", "No lower state came from starting with parallel or opposed spins. The relaxation ended with a net 0.34 μB in its cell of 20 atoms, which counts as only a trace, so the final run had no spin.", "By the formula's charges, there are holes on its Ag or its anions, which r²SCAN may spread too far. So the real crystal may have moments or a gap, as most other salts with such holes do in our calculations."]}, "run_times": {"relaxation_and_ground_state": ["The learned potential PET-MAD, first guess at the structure, which DFT may not use (20 atoms): 17 s on 4 vCPUs (AMD EPYC).", "r²SCAN single point, 2 runs (20 atoms): 26 s (54 k-points, light settings) and 55 s (24 k-points, spin-polarised) on 4 vCPUs (Intel Xeon).", "r²SCAN single point, 14 runs (20 atoms): from 9 s to 26 s (both of those: 54 k-points, spin-polarised, light settings) on 16 vCPUs, summing to 4.0 min.", "r²SCAN relaxation, 2 runs (20 atoms, 90 k-points, spin-polarised, 8 steps): 2.5 to 3.1 min each on 16 vCPUs (Intel Xeon).", "r²SCAN single point with band energies (20 atoms, 96 k-points, bands at 116 k-points): 34 s on 16 vCPUs (Intel Xeon).", "Together these used 2.8 vCPU-hours."]}}